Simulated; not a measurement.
{"material": "amorphous Sn₆₉W₁₆Zn₁₅ oxide", "nominal_atomic_percent": {"O": 66.78, "Sn": 22.92, "W": 5.32, "Zn": 4.98}, "how_its_cells_were_made": "The learned potential PET-MAD-S 1.6 cooled 6 melts of about 100 atoms (starting temperature 3300 to 3600 K) at 73 to 79 K/ps, with its pressure corrected to DFT's, to 45% of their starting temperature, and then to 300 K in a few ps. VASP, in r²SCAN+rVV10 without spin, then relaxed each glass's atoms and volume at 0 K. Springs kept the hot anions from pairing. So fast a quench leaves more disorder than a real glass has, and the composition may really crystallise or unmix.", "cell": "Number 1 of 6. One cell's values scatter about the glass's.", "atoms_in_the_cell": {"O": 66, "Sn": 23, "W": 5, "Zn": 5}, "structure": {"method": "A learned potential's quench, last relaxed in r²SCAN+rVV10 by our DFT code.", "cubic_cell_side_angstrom": 11.037, "positions_angstrom": {"O": [[10.52, 3.03, 3.88], [5.07, 5.57, 8.28], [0.96, 8.62, 1.56], [1.31, 3.51, 7.43], [0.24, 3.18, 1.03], [8.36, 1.93, 2.18], [7.33, 9.66, 6.31], [10.67, 5.08, 9.48], [1.91, 2.22, 4.87], [0.5, 5.97, 1.26], [0.58, 9.5, 8.0], [5.97, 3.37, 6.46], [0.7, 2.0, 9.77], [9.3, 7.44, 0.53], [10.09, 9.51, 5.96], [5.28, 6.48, 5.82], [2.53, 5.7, 8.54], [5.81, 10.88, 2.81], [6.46, 2.01, 8.87], [4.29, 8.16, 8.08], [3.89, 1.34, 3.73], [6.23, 9.56, 8.9], [8.12, 10.76, 3.72], [8.99, 8.86, 8.88], [2.14, 0.56, 1.02], [9.62, 5.72, 3.0], [0.71, 1.06, 6.92], [1.81, 4.66, 3.42], [7.58, 9.6, 0.51], [2.62, 10.64, 9.29], [8.56, 0.55, 8.03], [9.0, 7.05, 5.33], [10.58, 4.73, 6.1], [0.63, 7.92, 3.95], [9.44, 1.69, 5.73], [6.04, 1.91, 0.9], [10.72, 0.03, 3.14], [3.0, 7.17, 2.33], [8.45, 3.7, 7.5], [3.29, 7.76, 4.94], [4.72, 10.29, 5.26], [11.03, 10.38, 10.6], [7.4, 6.88, 7.3], [6.56, 8.53, 4.16], [9.95, 6.73, 7.69], [4.87, 4.1, 3.78], [7.62, 6.6, 9.92], [8.02, 0.92, 10.76], [3.21, 2.78, 9.69], [5.38, 7.75, 10.62], [3.16, 9.85, 2.8], [8.4, 3.51, 10.61], [1.5, 6.97, 6.67], [8.92, 8.35, 2.93], [4.85, 10.73, 0.24], [3.56, 4.71, 6.04], [3.54, 1.18, 7.1], [6.75, 6.49, 2.11], [6.74, 0.98, 5.53], [7.24, 5.14, 4.89], [2.97, 5.24, 0.2], [0.59, 7.63, 9.97], [2.74, 8.55, 10.52], [1.83, 9.96, 5.03], [5.68, 4.14, 10.49], [3.44, 2.69, 1.58]], "Sn": [[7.3, 0.34, 1.59], [0.05, 4.44, 2.57], [9.67, 6.87, 9.71], [2.06, 1.77, 8.26], [0.23, 2.81, 5.83], [8.73, 8.36, 6.88], [7.49, 2.01, 7.03], [3.92, 4.69, 9.63], [7.91, 10.42, 9.56], [3.09, 3.2, 3.5], [3.5, 6.69, 6.88], [8.64, 5.34, 6.44], [7.19, 7.63, 0.62], [4.4, 9.5, 9.82], [3.01, 0.45, 5.35], [4.03, 0.44, 1.89], [2.08, 6.96, 0.53], [7.73, 6.86, 3.77], [6.07, 7.25, 8.72], [10.48, 7.42, 2.19], [1.95, 2.41, 0.29], [9.36, 1.39, 3.72], [0.68, 5.43, 7.73]], "W": [[6.8, 2.74, 10.5], [2.42, 8.38, 3.55], [5.29, 4.67, 5.45], [6.45, 10.25, 4.8], [1.15, 9.46, 9.65]], "Zn": [[10.29, 3.32, 10.27], [10.13, 0.11, 7.02], [9.81, 9.61, 4.06], [0.86, 8.69, 6.12], [0.63, 10.56, 1.58]]}}, "density": {"method": "The volume that VASP's r²SCAN+rVV10 gave after the learned potential's quench.", "known_error": "It was 4% from the measured density (root mean square) in 45 oxide glasses and dense films.", "g_per_cm3": 6.22}, "thermal_conductivity": {"method": "Calculated by the harmonic theory of Allen and Feldman, in r²SCAN+rVV10 without spin, by our plane-wave PAW DFT code. That relaxed the cell's atoms again at its volume, to 0.003 eV/Å, and found its force constants by perturbation theory, at 500 eV and Γ. They were interpolated to 4×4×4 wavevectors, with the long-ranged forces of the Born charges. A mode's diffusivity sums its couplings to the others by the heat flux, and we gave that sum's delta function a Gaussian's standard deviation of 1.1 meV, which is four spacings of the lower half of the modes. The modes have Bose–Einstein statistics, and the structure is frozen at every temperature. Anharmonicity, the long free paths of sound waves, any electrons' heat and a film's interfaces are left out.", "known_error": "It usually reads low, and it failed its check on films. For about 55 bulk oxide glasses at room temperature, it gave a median 0.8 of the measured value, and 0.65 to 1.1 for eight in ten. About a quarter of those were measured as diffusivities, which we multiplied by our own heat capacities. For 19 oxide and nitride films the median was 0.8 too, but that range was 0.5 to 1.6, and it predicted the changes between one laboratory's films no better than assuming none. In–Zn and In–Ga–Zn oxides read 0.45 to 0.75, and no oxide of Hf or Zr could be checked. Other temperatures are nearly unchecked, and the cold values can be much lower still, as Si₃N₄'s was at 100 K.", "at_300_k_w_per_m_k": 0.623, "along_x_y_and_z_at_300_k_w_per_m_k": [0.659, 0.583, 0.627], "by_temperature_w_per_m_k": {"100 K": 0.348, "150 K": 0.454, "200 K": 0.529, "250 K": 0.584, "300 K": 0.623, "400 K": 0.674, "500 K": 0.702, "600 K": 0.72}}, "dielectric_response": {"method": "Perturbation theory in r²SCAN+rVV10 by our DFT code, on a shifted 2×2×2 mesh, with the ions' part from the harmonic modes at Γ. One soft mode can dominate that part in a cell.", "known_error": "These weren't themselves checked against measurements. In 356 oxide cells both constants were a median 2% above those of a method in VASP, whose static constant erred by about 25% against measured oxides. That one was 1.6 to 1.8 times too high for five of nine films with much La or Zr, and only 0.4 to 0.6 of the four highest measured constants, those of Nb₂O₅, SrTa₂O₆, LaLuO₃ and a bismuth borate.", "electronic_dielectric_constant": 3.98, "static_dielectric_constant": 13.1, "mean_born_charges_e": {"O": -2.01, "Sn": 4.09, "W": 5.39, "Zn": 2.24}}, "run_times": ["r²SCAN+rVV10 relaxation, perturbation theory with a field and Allen–Feldman sums in our DFT code (99 atoms): 775 s on 16 vCPUs (AMD EPYC)."]}